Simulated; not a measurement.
{"formula": "NiMn2SnO6", "space_group": "P1", "property": "band gap and magnetic moments under pressure", "method": {"name": "r²SCAN+U (U = 2.4 eV on Ni and 1.7 eV on Mn), from cells of slightly less and more volume with the shape and atoms relaxed, at 0 K", "program": "dft", "known_error": "In our tests of r²SCAN on nine mostly stiff crystals without moments, the gap's dE/d ln V was on average 1.0 eV from the measured one and its dE/dP 7 meV per GPa, though a soft crystal's error per GPa can be many times that, and those tests say nothing of a magnet's slopes."}, "notes": ["The slopes leave out spin–orbit coupling, which can change them.", "The remaining notes are on the crystal's structure and ground state.", "In our tests on oxides, the gap in r²SCAN with a U missed measured ones by 0.5 eV on average, and was about as often too wide as too narrow.", "r²SCAN+U can choose the wrong magnetic order, or give one to a crystal that really has none."], "structure": {"cell": {"a": 5.125, "b": 5.17, "c": 5.452, "alpha": 64.54, "beta": 62.16, "gamma": 60.52}, "sites": [["Ni", "1a", 0, 0, 0], ["Mn", "1a", 0.2953, 0.2949, 0.1045], ["Mn", "1a", 0.7938, 0.7975, 0.6083], ["Sn", "1a", 0.4953, 0.5005, 0.4967], ["O", "1a", 0.0957, 0.3987, 0.8289], ["O", "1a", 0.176, 0.8916, 0.3312], ["O", "1a", 0.4187, 0.7098, 0.7952], ["O", "1a", 0.5737, 0.2081, 0.2957], ["O", "1a", 0.6876, 0.0957, 0.8051], ["O", "1a", 0.9026, 0.5869, 0.3128]], "relaxed_in": "r²SCAN+U (U = 2.4 eV on Ni and 1.7 eV on Mn)", "starting_structure": "a calculated one from the Alexandria database"}, "values": {"gap_slope_with_pressure_meV_per_GPa": -11.7, "gap_slope_with_log_volume_eV": 2.09, "least_direct_gap_slope_with_log_volume_eV": 2.15, "log_moment_slope_with_log_volume": 0.26, "hydrostatic_bulk_modulus_GPa": 178}, "ground_state": {"method": "r²SCAN+U", "program": "dft", "energy_above_hull_meV_per_atom": 69, "band_gap_eV": 0.43, "band_gap_with_spin_orbit_eV": 0.44, "magnetic_order": "ferrimagnetic"}, "notes_on_the_results": {"notes": ["With 2% less and more volume (steps of 0.02 in ln V), and the shape and atoms relaxed, in the same magnetic order, the pressure changes by +3.75 and −3.37 GPa, which is a bulk modulus of 178 GPa. Each 1% of volume changes a by 0.30%, b by 0.31% and c by 0.32%, and the angles too.", "The r²SCAN+U gap changes by −43 meV when squeezed and by +41 meV when stretched, so dE/d ln V is 2.09 eV and dE/dP is −11.7 meV per GPa.", "The least direct gap changes by −43 meV when squeezed and by +43 meV when stretched, so its dE/d ln V is 2.15 eV and its dE/dP is −12.1 meV per GPa.", "The integral of the spin density's size, which is 1.02 μB per atom, changes by −0.52% when squeezed and by +0.53% when stretched, so d ln m/d ln V is 0.26. The net moment doesn't change."]}, "run_times": {"this_property": ["r²SCAN+U relaxation in a fixed cell, 9 runs (10 atoms, 392 k-points, spin-polarised): from 36 s (1 step) to 98 s (6 steps) on 16 vCPUs (AMD EPYC), summing to 10 min.", "r²SCAN+U single point with band energies, 3 runs (10 atoms, 392 k-points, bands at 129 k-points, spin-polarised): 26 to 36 s each on 16 vCPUs (AMD EPYC), summing to 97 s.", "Together these used 3.2 vCPU-hours."]}}